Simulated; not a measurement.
{"formula": "ScAu", "space_group": "Pm-3m", "property": "relaxed structure and ground state", "method": {"name": "r²SCAN", "program": "ABINIT 10.8.3", "in_general": "The crystal is relaxed with density functional theory in ABINIT, a plane-wave PAW code, using r²SCAN, a meta-GGA functional, with spin. DFT starts from a learned potential's guess (PET-MAD or PET-OMat) where that lies near the starting structure, and from the starting structure too where the guess goes far. A few collinear magnetic orders are tried wherever a moment survives, and the relaxation keeps the starting symmetry unless such an order lowers it. All this is at 0 K, for perfectly ordered crystals, without zero-point energy, spin–orbit coupling, a Hubbard U or long-range dispersion forces. ABINIT's PAW files are the JTH set, which was made with PBE."}, "values": {"volume_Å3_per_atom": 19.38, "density_g_per_cm3": 10.36, "formation_energy_eV_per_atom": -0.862, "band_gap_eV": 0.0, "magnetic_order": "none"}, "structure": {"cell": {"a": 3.384}, "sites": [["Sc", "1a", 0, 0, 0], ["Au", "1b", 0.5, 0.5, 0.5]], "relaxed_in": "r²SCAN", "starting_structure": "a measured one from the Crystallography Open Database", "before_relaxation": {"space_group": "Pm-3m", "cell": {"a": 3.37}, "sites": [["Sc", "1a", 0, 0, 0], ["Au", "1b", 0.5, 0.5, 0.5]]}}, "measured": ["Measured at an unlisted temperature: a = 3.370 Å (Transactions of the Metallurgical Society of AIME 224, 1082, 1962; COD 1510291). The relaxed volume is 1.2% larger."], "notes_on_the_results": {"notes": ["Relaxed ScAu: space group Pm-3m, 2 atoms in the primitive cell, 19.38 Å³ per atom, 10.36 g/cm³", "Neighbours: Sc has 8 Au at 2.93 Å and 6 Sc at 3.38 Å. Au has 8 Sc at 2.93 Å and 6 Au at 3.38 Å.", "Formation energy: −0.862 eV per atom, from hcp Sc (space group P6_3/mmc, ferromagnetic in r²SCAN, unlike the real metal; the moments lower it by about 40 meV per atom) and fcc Au (space group Fm-3m).", "Magnetism: no moments. No lower state came from starting with parallel spins.", "Band gap (r²SCAN): none, so it is a metal. The density of states at the Fermi level, averaged over about 0.1 eV, is 0.59 per eV per atom."]}, "run_times": {"this_calculation": ["ABINIT, r²SCAN single point, 3 runs (2 atoms, light settings): from 32 s (11×11×11 k-mesh) to 68 s (11×11×11 k-mesh, spin-polarised) on 16 vCPUs (Intel Xeon), summing to 2.3 min.", "The learned potential PET-OMat, finite-difference Hessian to precondition DFT's relaxation, 2 runs (2 atoms): 8 to 11 s each on 4 vCPUs (AMD EPYC).", "ABINIT, r²SCAN relaxation, 2 runs (2 atoms, 2 steps): 81 s (2,916 k-points) and 90 s (1,372 k-points) on 16 vCPUs (Intel Xeon).", "ABINIT, r²SCAN single point with band energies (2 atoms, 1,024 k-points, bands at 118 k-points): 70 s on 16 vCPUs (AMD EPYC).", "Together these used 1.7 vCPU-hours."]}}